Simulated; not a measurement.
{"formula": "C15H13N3O2", "space_group": "Pc", "property": "relaxed structure and formation energy", "method": {"name": "r²SCAN+rVV10", "program": "dft", "known_error": "On molecular and organic crystals with hydrogen in our tests, none with a Hubbard U, it put 14 formation energies 0.1 eV per atom below their measured enthalpies, and made volumes 5% too small, on average. Its competing phases and elements may have used any of our builds. Put on one zero, their energies agreed within 0.13 meV per atom in nine of ten, but about one magnetic run in fifty ended in another state."}, "notes": ["The hull is built from a list of measured and predicted phases of these elements, in the same method. Most of those were relaxed by a learned potential and then loosely by DFT, which in a few left the potential's cell as it was.", "The formation energy leaves out zero-point energy, which matters with so much hydrogen, and in our tests those of compounds rich in N–H bonds lay 0.06 to 0.19 eV per atom below their measured enthalpies.", "The cohesive energy is relative to free atoms, and not to free molecules.", "An organic compound can lie far above the hull and still keep, since its bonds change only over high barriers.", "The groups are judged by their atoms' distances, and leave out bonds to metals.", "A label such as C1 counts that element's sites, in the structure's order.", "The formation energy is relative to graphite, H₂ molecules, O₂ molecules and N₂ molecules.", "Our list of phases has no other structure of this formula, so none was compared."], "caution": "Some of these results are doubtful; see the notes after them.", "values": {"formation_energy_eV_per_atom": -0.005, "energy_above_hull_meV_per_atom": 326, "cohesive_energy_eV_per_atom": 5.04, "band_gap_eV": 1.5, "gap_is_direct": true, "least_direct_gap_eV": 1.5, "density_g_per_cm3": 1.41, "volume_Å3_per_atom": 9.56, "magnetic_order": "none", "covalent_groups_of_non_metals_per_formula_unit": {"C15H13N3O2": 1}, "dimensions_of_bonding": 0, "is_polar": true, "nearest_neighbours_Å": {"H–N": 1.03, "C–H": 1.08, "O–N": 1.24, "C–N": 1.3, "C–C": 1.35}, "neighbours": {"C1, C2, C3, C5, C7, C8, C9, C11, C12, C13 and C15": "1 H at 1.08 to 1.09 Å and 2 C at 1.35 to 1.45 Å (C–C–C 119 to 128°)", "C4 and C10": "2 C at 1.40 to 1.41 Å and 1 N at 1.36 to 1.42 Å", "C6": "1 H at 1.10 Å, 1 N at 1.30 Å and 1 C at 1.43 Å (N–C–C 120°)", "C14": "3 C (1 at 1.40, 1 at 1.41 and 1 at 1.45 Å)", "H1, H2, H3, H4, H5, H6, H8, H9, H10, H11, H12 and H13": "1 C at 1.08 to 1.10 Å", "H7": "1 N at 1.03 Å, facing 1 O at 1.90 Å (N–H···O 169°)", "O1 and O2": "1 N at 1.24 to 1.25 Å", "N1": "2 O at 1.24 and 1.25 Å (122° apart) and 1 C at 1.42 Å", "N2": "1 C at 1.30 Å and 1 N at 1.34 Å (C–N–N 116°)", "N3": "1 H at 1.03 Å, 1 N at 1.34 Å and 1 C at 1.36 Å (N–N–C 120°)"}, "lowest_mixture_of_other_formulas": [{"formula": "C", "share_of_atoms": 0.455}, {"formula": "NH3·H2O", "space_group": "Pbca", "share_of_atoms": 0.424, "formation_energy_eV_per_atom": -0.675}, {"formula": "NH3", "space_group": "P2_13", "share_of_atoms": 0.121, "formation_energy_eV_per_atom": -0.365, "structure_is_from": "the Materials Project"}], "energy_above_that_mixture_meV_per_atom": 326}, "structure": {"cell": {"a": 6.198, "b": 12.21, "c": 8.352, "beta": 93.42}, "sites": [["C", "2a", 0, 0.0006, 0], ["C", "2a", 0.0114, 0.444, 0.1162], ["C", "2a", 0.0404, 0.17, 0.8506], ["C", "2a", 0.1113, 0.0644, 0.8926], ["C", "2a", 0.2074, 0.4167, 0.065], ["C", "2a", 0.3045, 0.3135, 0.1046], ["C", "2a", 0.5599, 0.3538, 0.6195], ["C", "2a", 0.6321, 0.2698, 0.5236], ["C", "2a", 0.6868, 0.4459, 0.6496], ["C", "2a", 0.7452, 0.148, 0.0225], ["C", "2a", 0.8195, 0.0421, 0.0658], ["C", "2a", 0.835, 0.2783, 0.4609], ["C", "2a", 0.8576, 0.2112, 0.9133], ["C", "2a", 0.8906, 0.456, 0.5859], ["C", "2a", 0.9644, 0.3691, 0.4934], ["H", "2a", 0.0592, 0.0804, 0.5308], ["H", "2a", 0.1222, 0.3741, 0.4443], ["H", "2a", 0.1289, 0.2176, 0.7673], ["H", "2a", 0.2209, 0.2576, 0.1828], ["H", "2a", 0.2973, 0.4708, -0.0098], ["H", "2a", 0.4051, 0.3469, 0.6728], ["H", "2a", 0.4879, 0.1397, 0.1691], ["H", "2a", 0.5336, 0.1976, 0.5005], ["H", "2a", 0.6296, 0.512, 0.7231], ["H", "2a", 0.7308, -0.0064, 0.1487], ["H", "2a", 0.7988, 0.2917, 0.8805], ["H", "2a", 0.8923, 0.2132, 0.3857], ["H", "2a", 0.9298, 0.3838, 0.1867], ["O", "2a", 0.3338, 0.0795, 0.3391], ["O", "2a", 0.3988, 0.0789, 0.7331], ["N", "2a", 0.2914, 0.0199, 0.8188], ["N", "2a", 0.486, 0.2862, 0.0461], ["N", "2a", 0.5642, 0.1868, 0.0873]], "relaxed_in": "r²SCAN+rVV10", "before_relaxation": {"source": "a measured one from the Crystallography Open Database", "space_group": "Pc", "cell": {"a": 6.101, "b": 12.45, "c": 9.008, "beta": 93.27}, "sites": [["C", "2a", 0, 0.0028, 0], ["C", "2a", 0.0179, 0.4461, 0.1237], ["C", "2a", 0.0334, 0.1636, 0.8578], ["C", "2a", 0.1054, 0.0623, 0.8959], ["C", "2a", 0.2076, 0.4148, 0.0744], ["C", "2a", 0.3086, 0.3147, 0.1122], ["C", "2a", 0.579, 0.3456, 0.6274], ["C", "2a", 0.6499, 0.2703, 0.5314], ["C", "2a", 0.6992, 0.4385, 0.6579], ["C", "2a", 0.7476, 0.1481, 0.0272], ["C", "2a", 0.823, 0.0455, 0.0659], ["C", "2a", 0.8454, 0.2854, 0.4682], ["C", "2a", 0.8563, 0.206, 0.9221], ["C", "2a", 0.8987, 0.454, 0.5922], ["C", "2a", 0.97, 0.3749, 0.4983], ["H", "2a", 0.0492, 0.0659, 0.5251], ["H", "2a", 0.1041, 0.3827, 0.4553], ["H", "2a", 0.1056, 0.2033, 0.7881], ["H", "2a", 0.2449, 0.2695, 0.1798], ["H", "2a", 0.279, 0.4607, 0.0116], ["H", "2a", 0.4481, 0.3346, 0.6732], ["H", "2a", 0.501, 0.148, 0.1599], ["H", "2a", 0.566, 0.2094, 0.5093], ["H", "2a", 0.6472, 0.4901, 0.7218], ["H", "2a", 0.7527, 0.0059, 0.1367], ["H", "2a", 0.8076, 0.2745, 0.8954], ["H", "2a", 0.8948, 0.2338, 0.4033], ["H", "2a", 0.9517, 0.3983, 0.1866], ["O", "2a", 0.3334, 0.078, 0.3469], ["O", "2a", 0.3914, 0.0727, 0.7408], ["N", "2a", 0.2882, 0.0168, 0.8237], ["N", "2a", 0.4867, 0.2861, 0.054], ["N", "2a", 0.5694, 0.1876, 0.0941]]}}, "measured": ["Measured at an unlisted temperature: a = 6.101 Å, b = 12.450 Å, c = 9.008 Å and β = 93.27° (Bao, Acta Crystallographica E, 2008; COD 2219028). The relaxed volume is 7.6% smaller. In the measured cell, the relaxed fractional coordinates put every atom but H within 0.14 Å of its measured place, and every H within 0.30 Å. A measured place of H is often rough, above all where it was found with X-rays, which hardly see H and put it too near the atom that it is bonded to."], "notes_on_the_results": {"notes": ["DFT reaches this structure both by itself and after a learned potential has taken the relaxation's first steps. No distortion of lower symmetry was looked for, except any that an order of spins or orbitals brings, so the crystal may be unstable against one.", "Its volume ends 8% smaller and its cell's c ends 7% shorter than in the measured structure from which it began. The calculation leaves out thermal and zero-point expansion.", "The strongest bonds, judged by their lengths, form separate C₁₅H₁₃O₂N₃ groups, and the shortest contact between those is H–O at 1.90 Å. Between atoms other than H it is O–N at 2.92 Å.", "No moments survive from a start with parallel spins.", "The band gap is direct, at Γ. The conduction bands are as low at the zone-boundary point k = (0, 0.5, 0), to within 0.01 eV. Here k is in the reciprocal axes of the conventional cell.", "In our tests on crystals of molecules, so narrow a gap in r²SCAN+rVV10 was typically 25 to 40% narrower than HSE06's, which may itself be too narrow."]}, "run_times": {"relaxation_and_ground_state": ["The learned potential PET-MAD, first guess at the structure, which DFT may not use (66 atoms): 55 s on 4 vCPUs (AMD EPYC).", "r²SCAN+rVV10 single point, 2 runs (66 atoms, 12 k-points, spin-polarised): 15 to 21 s each on 16 vCPUs (Intel Xeon).", "r²SCAN+rVV10 relaxation, 5 runs (66 atoms): from 14 s (12 k-points, 6 steps) to 39 s (12 k-points, 12 steps) on 16 vCPUs, summing to 2.1 min.", "r²SCAN+rVV10 single point with band energies, 2 runs (66 atoms, 18 k-points): 19 s (bands at 10 k-points) and 39 s (bands at 64 k-points) on 16 vCPUs (Intel Xeon).", "Together these used 62 vCPU-minutes."]}}